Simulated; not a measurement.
{"property": "adsorption energy", "adsorbate": "C6H6", "adsorbate_name": "benzene", "adsorbate_formula": "C6H6", "surface": "TiN(111), with a full layer of NH in the places of the next N", "series": ["Adsorption of substituted benzenes on TiN(111), with a full layer of NH in the places of the next N, changing the substituent", "Adsorption of aromatic rings on TiN(111), with a full layer of NH in the places of the next N, changing the ring", "Adsorption of C6H6 on TiN(111), changing how the surface is ended"], "definition": "The energy of the slab with one adsorbate, less those of the relaxed clean slab and the free adsorbate, so that a negative one means binding. It has no zero-point, thermal or spin–orbit term.", "method": "Plane-wave PAW DFT, with a dipole correction and Gaussian smearing of 0.2 eV, extrapolated to none. r²SCAN+rVV10 relaxed the slabs at a cutoff of 570 eV with a shifted 2×2 mesh, and their energies are single points with a shifted 3×3 mesh. rev-vdW-DF2 and vdW-DF2 each relaxed the lowest structure and its references again, with no search of its own (so a looser form may be lower in it) and with the slab scaled to its own lattice, at 510 eV (570 for vdW-DF2). The free adsorbate is in a box, at Γ with 0.01 eV of smearing, relaxed from a conformer that the learned potential OrbMol chose. The DFT code's cutoffs are the middle of a smooth edge, and its single points have its search for lower electronic states. The slab's runs have no spin.", "slab": "The slab was cut from the bulk crystal, with 7 atomic layers, of which 4 are Ti. The lowest 3 are held at the bulk's places. A held layer of O covers its back. Its cell has 48 Ti, 48 N, 12 H and 12 O, and one adsorbate on one side, which is 1.08 per nm².", "search": "The learned potential PET-MAD with D3 and another learned potential proposed poses from 240 starts and 62 further moves. DFT took a few steps in 9 trials, and went on to relax 4. The search was for the whole molecule, and didn't look for its reactions, whose products may lie much lower. Starts were put in contact, so a barrier may lie between the gas and a structure here.", "known_errors": "This sort of face wasn't checked against measurements. On others r²SCAN+rVV10 mostly bound small adsorbates too strongly, with mean errors of 23% for atoms, radicals and CO on bare metals, 31% for other molecules there and 41% on bare conducting compounds. Against the RPA on its own structures, on Cu, Ru, Mo and TiN, r²SCAN+rVV10 bound molecules more strongly by 0.42 eV on average (44%, in 38 cases), and atoms and radicals by 0.45 eV (12%, in 17). rev-vdW-DF2 did so by 21% and 13%. In 70 random cases, two searches that were at least as thorough as this one differed by over 0.05 eV in five (by up to 1.2 eV, or about 50%), and in a sixth only one of them found a minimum with the molecule whole. So a lower structure is missed in a few per cent or more. In 25 cases, 1.3 to 2 times the area moved the energy by 0.02 eV on average (1%), and 0.19 at most. On ten metallic faces two more held layers moved CO's and O's energies by 0.06 eV on average (2%), and by 0.13 at most.", "notes": ["The full, ordered layer is an idealised ending."], "adsorption_energy_eV": {"r²SCAN+rVV10": -0.48, "rev-vdW-DF2": -0.4, "vdW-DF2": -0.41}, "agreement": "The 3 functionals agree on the sign. They span 0.08 eV, or 17% of r²SCAN+rVV10's value.", "in_r²SCAN+rVV10": {"geometry": {"about": "A bond here is a distance within 0.4 Å of the sum of two covalent radii, or 0.3 Å with H.", "binding": "No atom of it is within bonding distance of the surface, and it has no ordinary hydrogen bond.", "pair_that_comes_nearest_to_a_bond_ang": {"adsorbate C to surface H": 2.71}, "height_of_its_lowest_C_over_the_outermost_N_ang": 3.32, "largest_move_in_the_slab_but_for_H_ang": {"N": 0.02}, "shortest_distance_to_its_periodic_images_ang": 5.4}, "parts_of_the_energy_eV": {"straining_the_slab": 0.01, "straining_the_adsorbate": 0.0, "between_its_periodic_images_without_the_slab": 0.0, "joining_the_two_in_those_shapes": -0.49}, "rVV10's_term_within_the_whole_eV": -0.34, "bader_charges_e": {"net_on_the_adsorbate's_atoms": 0.01}, "dipole_of_the_free_adsorbate_debye": 0.0, "work_function_clean_and_covered_eV": [2.49, 2.48], "other_relaxed_structures": [{"binding": "No atom of it is within bonding distance of the surface, and it has no ordinary hydrogen bond.", "energy_from_the_same_zero_eV": -0.45}], "structure": {"about": "In Å, from the slab's nearest atom, with z along the outward normal.", "cell_ang": [[10.347, 0.0, 0.0], [-5.174, 8.961, 0.0], [0.0, 0.0, 31.0]], "adsorbate": ["C -0.70 -1.20 2.32", "C 0.69 -1.19 2.33", "C 1.38 0.02 2.33", "C 0.68 1.22 2.33", "C -0.71 1.21 2.33", "C -1.40 0.00 2.32", "H -1.23 -2.14 2.31", "H 1.24 -2.13 2.32", "H 2.47 0.02 2.33", "H 1.21 2.16 2.33", "H -1.26 2.14 2.32", "H -2.48 -0.01 2.31"], "nearest_atoms_of_the_slab": ["H 0.00 0.00 0.00", "H -2.56 -1.47 0.02", "H 0.01 2.95 0.02", "H -2.55 1.47 0.02", "H 2.55 -1.48 0.02", "H 0.01 -2.95 0.02", "H 2.55 1.48 0.02", "H -2.59 4.48 0.02", "H -5.18 0.00 0.02", "H -2.59 -4.48 0.02", "N 0.01 0.01 -1.01", "N -2.58 -1.48 -1.00", "N -2.58 1.50 -1.00", "N 0.01 -2.97 -1.00", "N 0.01 2.99 -1.00", "N 2.59 -1.48 -1.00", "N 2.59 1.50 -1.00"]}}, "as_the_other_functionals_relaxed_it": {"rev-vdW-DF2": {"lattice_longer_by_percent": 0.1, "distance_from_its_C_to_H_ang": 2.55}, "vdW-DF2": {"lattice_longer_by_percent": 2.5, "distance_from_its_C_to_H_ang": 2.62}}, "orbital_levels_from_the_vacuum_eV": {"about": "An empty level within 1.2 eV of the vacuum is left out.", "r²SCAN+rVV10": {"free_adsorbate": {"highest_filled": -6.51}}}, "runs_below": "They are those on the slab with its adsorbate, and any that ran out of memory. The references' had like inputs, and are left out with their warnings. The first steps were stopped after six on purpose, which the DFT code can call a failure.", "run_times": ["relaxations with a learned potential, and not DFT (132 atoms): 37 s on one shared H100.", "search for poses with the learned potential PET-MAD-S 1.6.0 and D3 (132 atoms): 2,250 s on 16 vCPUs (AMD EPYC).", "r²SCAN+rVV10 first steps from several poses in the DFT code, 3 runs (132 atoms): 216 to 3,036 s each on 8 vCPUs (AMD EPYC, Intel Xeon).", "r²SCAN+rVV10 relaxation, 4 runs (132 atoms): 106 to 191 s each on 8 vCPUs (AMD EPYC, Intel Xeon).", "run in the DFT code that needed more memory, 2 runs: 398 to 1,296 s each on 8 vCPUs (AMD EPYC, Intel Xeon).", "r²SCAN+rVV10 single point (132 atoms): 1,067 s on 16 vCPUs (Intel Xeon).", "r²SCAN+rVV10 single point, 3 runs (132 atoms): 521 to 891 s each on 8 vCPUs (AMD EPYC, Intel Xeon).", "rev-vdW-DF2 relaxation (132 atoms): 875 s on 8 vCPUs (Intel Xeon).", "rev-vdW-DF2 single point (132 atoms): 104 s on 8 vCPUs (AMD EPYC).", "vdW-DF2 relaxation (132 atoms): 261 s on 8 vCPUs (AMD EPYC).", "vdW-DF2 single point (132 atoms): 99 s on 16 vCPUs (Intel Xeon)."]}